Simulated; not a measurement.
{"formula": "TaNi2B2", "space_group": "I4/mmm", "property": "magnetic ground state among collinear orders", "method": {"name": "r²SCAN", "program": "dft", "known_error": "On metals of V to Ni other than oxides and halides in our tests, it told rightly whether a magnet has a net moment or is an antiferromagnet in 82 of 96, made strong magnets' net moments 14% too large on average, and gave moments to 13 of 22 that have no magnetic order. Its competing phases and elements may have used any of our builds. Put on one zero, their energies agreed within 0.13 meV per atom in nine of ten, but about one magnetic run in fifty ended in another state."}, "notes": ["The moments are spins alone, and a site's is that within a sphere whose radius is about 0.4 of its atom's shortest bond.", "The values with spin–orbit coupling rest on a further run, with no atom moved and the spins started along c. All the others leave it out.", "Plain r²SCAN's moments in the antiferromagnetic metals that we tested were about right where the measured ones are large, but 1 to 2 μB too high where those are about 2 μB or less. Plain r²SCAN also gives moments, small or large, to many metals that have no magnetic order."], "caution": "Some of these results are doubtful; see the notes after them.", "values": {"magnetic_order": "antiferromagnetic", "kind_of_order_is_decided_in_this_method": false, "net_moment_μB_per_formula_unit": 0.0, "site_moments_μB": {"Ni": [0.16, -0.16]}, "with_spin_orbit": {"sizes_of_spin_moments_μB": {"Ni": 0.16}}, "without_it_on_the_same_k_points": {"sizes_of_spin_moments_μB": {"Ni": 0.16}}, "list_of_orders": [{"order": "the ground state's order (spins opposed in half of the Ni–Ni pairs at 2.35 Å and all at 4.35 Å)", "energy_meV_per_magnetic_atom": -1.7}, {"order": "spins opposed in none of the Ni–Ni pairs at 2.35 Å and all at 4.35 Å (0.3 μB on Ni)", "energy_meV_per_magnetic_atom": -1.4}, {"order": "spins opposed in half of the Ni–Ni pairs at 2.35 Å and none at 4.35 Å", "energy_meV_per_magnetic_atom": -1.3}, {"order": "parallel spins (0.3 μB on Ni)", "energy_meV_per_magnetic_atom": 0}]}, "structure": {"cell": {"a": 3.317, "c": 8.708}, "sites": [["Ta", "2a", 0, 0, 0], ["Ni", "4d", 0, 0.5, 0.25], ["B", "4e", 0, 0, 0.3993]], "relaxed_in": "r²SCAN", "starting_structure": "a calculated one from the Alexandria database"}, "ground_state": {"method": "r²SCAN", "program": "dft", "energy_above_hull_meV_per_atom": 20}, "notes_on_the_results": {"notes": ["By their coarse meshes of k-points, the list's energies can be several meV off.", "The magnetic order is undecided, since the lowest states are too close to rank with confidence. One of them has a net moment of 0.5 μB per formula unit, and the values are for another. Spins are opposed in half of the Ni–Ni pairs at 2.35 Å and in all at 3.32 Å. DFT often gives a metal weak moments that the real one lacks, so this one's may not be real.", "This is the lowest state found from ten collinear starts. The list's distances and energies, per Ni, are from rougher runs with fewer k-points, on the structure relaxed from parallel spins. With the two compared states relaxed and with the full k-points, this state lies 1.0 meV per Ni below parallel spins. The list leaves out the state without moments, which lies at +0.9."]}}